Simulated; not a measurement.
{"formula": "HgZnS2", "space_group": "Pmn2_1", "property": "infrared spectrum", "method": {"name": "r²SCAN, from the harmonic vibrations at Γ and the Born charges", "program": "dft", "known_error": "In our tests of r²SCAN on 200 measured infrared and Raman lines of 41 crystals, half of the frequencies were within 1.6% and nine in ten within 7%, soft ones worst, but no intensity was compared with a measurement."}, "notes": ["By symmetry, the optical modes are 4A2, seen in Raman spectra alone; and 7A1 + 3B1 + 7B2, seen in both Raman and infrared spectra.", "Only a few kinds of bond are examined in naming a mode's motion, so it may also stretch others.", "The lines are at their harmonic, transverse frequencies. Stability away from Γ wasn't calculated. Intensities are areas, averaged over directions and for a mole of the formula as it's written. A relative one has the largest as 100, and is null where symmetry forbids the line. Brackets give the direction of the field that is absorbed. Only the main shares of the kinetic energy are given.", "The values leave out spin–orbit coupling."], "caution": "Some of these results are doubtful; see the notes after them.", "values": {"infrared_active_lines": 17, "strongest_line_cm-1": 230, "its_intensity_km_per_mol": 397, "total_intensity_km_per_mol": 1333, "highest_polar_longitudinal_frequency_cm-1": 326, "lines": [{"frequency_cm-1": 23, "symmetry": "A2", "relative_intensity": null, "raman_active": true, "kinetic_energy": "Hg 94%"}, {"frequency_cm-1": 34, "symmetry": "A1 (∥ c)", "relative_intensity": 0, "raman_active": true, "kinetic_energy": "Hg 84%"}, {"frequency_cm-1": 43, "symmetry": "B1 (∥ a)", "relative_intensity": 2, "raman_active": true, "kinetic_energy": "Zn 48%, Hg 32%, S 20%"}, {"frequency_cm-1": 57, "symmetry": "B2 (∥ b)", "relative_intensity": 0, "raman_active": true, "kinetic_energy": "Hg 77%, Zn 16%"}, {"frequency_cm-1": 76, "symmetry": "A1 (∥ c)", "relative_intensity": 3, "raman_active": true, "kinetic_energy": "Zn 55%, Hg 30%, S 16%"}, {"frequency_cm-1": 79, "symmetry": "A2", "relative_intensity": null, "raman_active": true, "kinetic_energy": "Zn 81%, S 18%"}, {"frequency_cm-1": 112, "symmetry": "B2 (∥ b)", "relative_intensity": 6, "raman_active": true, "kinetic_energy": "Hg 48%, Zn 35%, S 16%"}, {"frequency_cm-1": 140, "symmetry": "A1 (∥ c)", "relative_intensity": 0, "raman_active": true, "kinetic_energy": "Zn 72%, Hg 16%"}, {"frequency_cm-1": 175, "symmetry": "B2 (∥ b)", "relative_intensity": 0, "raman_active": true, "kinetic_energy": "Zn 85%"}, {"frequency_cm-1": 192, "symmetry": "B1 (∥ a)", "relative_intensity": 76, "raman_active": true, "kinetic_energy": "S 86%"}, {"frequency_cm-1": 221, "symmetry": "A1 (∥ c)", "relative_intensity": 97, "raman_active": true, "kinetic_energy": "S 76%, Zn 20%"}, {"frequency_cm-1": 227, "symmetry": "A2", "relative_intensity": null, "raman_active": true, "kinetic_energy": "S 91%"}, {"frequency_cm-1": 230, "symmetry": "B2 (∥ b)", "relative_intensity": 100, "raman_active": true, "kinetic_energy": "S 73%, Zn 24%"}, {"frequency_cm-1": 260, "symmetry": "A1 (∥ c)", "relative_intensity": 1, "raman_active": true, "kinetic_energy": "S 96%"}, {"frequency_cm-1": 261, "symmetry": "B1 (∥ a)", "relative_intensity": 30, "raman_active": true, "kinetic_energy": "S 74%, Zn 26%", "motion": "stretches Zn–S"}, {"frequency_cm-1": 277, "symmetry": "B2 (∥ b)", "relative_intensity": 7, "raman_active": true, "kinetic_energy": "S 90%"}, {"frequency_cm-1": 282, "symmetry": "A2", "relative_intensity": null, "raman_active": true, "kinetic_energy": "S 84%, Zn 15%", "motion": "stretches Zn–S"}, {"frequency_cm-1": 300, "symmetry": "B2 (∥ b)", "relative_intensity": 3, "raman_active": true, "kinetic_energy": "S 94%", "motion": "stretches Zn–S"}, {"frequency_cm-1": 300, "symmetry": "A1 (∥ c)", "relative_intensity": 4, "raman_active": true, "kinetic_energy": "S 87%", "motion": "stretches Zn–S"}, {"frequency_cm-1": 316, "symmetry": "B2 (∥ b)", "relative_intensity": 0, "raman_active": true, "kinetic_energy": "S 94%", "motion": "stretches Zn–S"}, {"frequency_cm-1": 319, "symmetry": "A1 (∥ c)", "relative_intensity": 5, "raman_active": true, "kinetic_energy": "S 88%", "motion": "stretches Zn–S"}]}, "structure": {"cell": {"a": 3.959, "b": 8.032, "c": 5.66}, "sites": [["Hg", "2a", 0, 0.1402, 0], ["Zn", "2a", 0, 0.6165, 0.0062], ["S", "2a", 0, 0.3956, 0.7342], ["S", "2a", 0, 0.8606, 0.7869]], "relaxed_in": "r²SCAN", "starting_structure": "a calculated one from the Alexandria database"}, "ground_state": {"method": "r²SCAN", "program": "dft", "energy_above_hull_meV_per_atom": 31, "magnetic_order": "none"}, "notes_on_the_results": {"notes": ["The second strongest line, at 221 cm⁻¹, is 97% as strong as the strongest, so a small error could make them change places.", "The Born charges, as means over directions and each element's atoms, are 2.60 for Hg, 2.14 for Zn and −2.37 for S.", "The remaining notes are on the crystal's structure and ground state.", "Without spin–orbit coupling, a narrow gap in r²SCAN of a compound of Sb, Te, Hg or Tl can be too wide as well as too narrow."]}, "run_times": {"this_property": ["r²SCAN DFPT Γ-point phonons, permittivity and Born charges with their ground state (8 atoms, 120 k-points, 350-point k-mesh for the density and further k-points of its own for the field's response): 67 s on 16 vCPUs (AMD EPYC)."]}}